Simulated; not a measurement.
{"formula": "SrWO4", "space_group": "I4_1/a", "property": "point defect", "of": {"defect": "interstitial O"}, "method": {"name": "HSE06 supercell at one k-point, with the atoms held where r²SCAN left them after a search in PBEsol, and corrected for its size", "program": "VASP 6.6.1, with our DFT code for the band gap and the permittivities, and pydefect 0.10.1 for the correction", "known_error": "This sort of defect wasn't checked systematically, but donors' levels deeper than 0.1 eV were 0.3 eV from measured ones on average, and anion vacancies' 0.5 eV."}, "notes": ["Charges from +2 to −2 were calculated, in a supercell of 60 atoms whose images lie 10.5 Å apart. There, at one k-point, VASP relaxed 17 defect structures with PBEsol, and then, with r²SCAN, the best at each charge that the defect held. A relaxation stops, often at its first step in the second functional, once it is predicted to gain under 4 meV more in the first or 8 meV in the second, and that gain is counted. One that runs out of steps may have up to 50 meV left. The size correction (after Kumagai and Oba) uses a static permittivity of 7.6 to 9.2 by axis.", "Each charge's spin was chosen in PBEsol, at a k-point that splits degenerate levels, so a higher one may be the true one. Only a few of its possible places were calculated, so a lower one may have been missed. Only the nearest neighbours are listed, so longer bonds may be left out.", "The remaining notes are on the crystal's structure and ground state.", "In a wide-gap oxide of Ti, V, Nb, Ta, Mo or W, the gap in r²SCAN is typically 0 to 15% below the measured edge of absorption, by our tests."], "caution": "Some of these results are doubtful; see the notes after them.", "values": {"host_band_gap_eV": 6.05, "stable_charges": [1, 0, -1, -2], "transition_levels": [{"charges": "+1/0", "above_valence_band_eV": 1.11, "below_conduction_band_eV": 4.94}, {"charges": "0/-1", "above_valence_band_eV": 3.25, "below_conduction_band_eV": 2.8}, {"charges": "-1/-2", "above_valence_band_eV": 3.39, "below_conduction_band_eV": 2.66}]}, "structure": {"origin_choice": 2, "cell": {"a": 5.431, "c": 11.936}, "sites": [["Sr", "4a", 0, 0.25, 0.125], ["W", "4b", 0, 0.25, 0.625], ["O", "16f", 0.1411, 0.015, 0.7076]], "relaxed_in": "r²SCAN", "starting_structure": "a calculated one from the Materials Project"}, "ground_state": {"method": "r²SCAN", "program": "our DFT code", "energy_above_hull_meV_per_atom": 0, "magnetic_order": "none"}, "notes_on_the_results": {"notes": ["VASP then ran HSE06 on five of the defect's structures and on the perfect cell, with the atoms held. Those are the states that were stable in r²SCAN or might become so, and the hybrid hasn't tested any other charge. The valence-band top is the perfect cell's highest level, moved by r²SCAN's step from its k-point to the true top, and the gap of 6.0 eV is HSE06's by our DFT code. These values leave out spin–orbit coupling, which narrows the ground state's gap by 0.05 eV.", "As the Fermi level rises through the gap, the defect's charge goes from +1 to 0, then −1, then −2. (+1/0) lies 1.11 eV above the valence-band top and 4.94 eV below the conduction-band bottom. (0/−1) lies 3.25 eV above the valence-band top and 2.80 eV below the conduction-band bottom. (−1/−2) lies 3.39 eV above the valence-band top and 2.66 eV below the conduction-band bottom.", "Counting from the valence-band top, the study from r²SCAN's energies, in the same gap, has (+2/+1) at 0.05 eV; (+1/0) at 1.07 eV; (0/−1) at 3.00 eV; (−1/−2) at 3.36 eV.", "At a charge of −2, it has 2 W at 2.00 to 2.09 Å and 1 Sr at 2.59 Å, and 3 O atoms have moved 0.6 to 0.7 Å away from it. At a charge of −1, with one unpaired electron and 85% of the atoms' spin on two O, it has 2 W at 1.98 to 2.19 Å, 1 O at 2.09 Å and 1 Sr at 2.56 Å, and one O atom has moved 0.8 Å away from it. At a charge of 0, it has 1 O at 1.53 Å. At a charge of +1, with one unpaired electron and 86% of the atoms' spin on two O, it has 1 O at 1.36 Å, and one O atom has moved 0.7 Å away from it.", "At a charge of +1, HSE06 leaves a force of 1.5 eV/Å, net of any in the perfect cell, on an atom, so that state might gain up to some tenths of an eV by relaxing.", "The charge −1 is stable by only 0.07 eV, which is within this method's error, so it may not be stable at all. In such a compound of W, HSE06's gap may be too wide as well as too narrow, and the levels' depths err with it."]}, "run_times": {"this_property": ["Our DFT code, r²SCAN single point (12 atoms, 75 k-points): 4 s on 4 vCPUs (AMD EPYC).", "Our DFT code, HSE06 single point with band energies (12 atoms, 32 k-points, bands at 1 k-point): 25 s on 16 vCPUs (AMD EPYC).", "Our DFT code, r²SCAN single point with band energies (12 atoms, 128 k-points, bands at 4 k-points): 10 s on 4 vCPUs (Intel Xeon).", "Our DFT code, r²SCAN DFPT Γ-point phonons, permittivity and Born charges with their ground state (12 atoms, 75 k-points): 3.2 min on 16 vCPUs (AMD EPYC).", "pydefect, finite-size charge corrections, 20 runs: 2 to 3 s each on 4 vCPUs (AMD EPYC), summing to 46 s.", "Its runs, timed or not, include those on the perfect crystal, and the semilocal search for the defect's structures."]}}